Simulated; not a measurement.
{"formula": "MgPaSbO6", "space_group": "P-31c", "property": "spin–orbit splittings at the band edges", "method": {"name": "r²SCAN with spin–orbit coupling", "program": "dft", "known_error": "In our tests on 11 semiconductors with no atom heavier than tellurium, r²SCAN's split-off energies were typically 5% under the measured ones (in Carrier and Wei, arXiv:cond-mat/0403409), while its gaps are usually too narrow, and its spin splittings have had only one test against measurement (Sakano et al., arXiv:1205.3005)."}, "notes": ["The bands, and so the gap, were made self-consistent with spin–orbit coupling, with no atom moved.", "The crystal has an inversion, which with time reversal keeps every level twofold, so no band's spins are split.", "Coordinates of k are in the reciprocal axes of the conventional cell.", "The remaining notes are on the crystal's structure and ground state.", "Few compounds of Pa have been made, so a missing competing phase is likelier than usual.", "Where empty 5f levels set the gap, that in r²SCAN can be far narrower than a hybrid functional's, and we haven't tested it against measurement.", "With spin–orbit coupling a gap in r²SCAN is usually too narrow, so it needn't be nearer the real one than the gap without."], "values": {"r²SCAN_gap_without_the_coupling_eV": 3.25, "r²SCAN_gap_with_the_coupling_eV": 3.11, "valence_top_at": "near k = (0.25, 0, 0)", "conduction_bottom_at": "Γ", "valence_spin_splitting_meV": 0, "valence_spin_splitting_coefficient_α_eV_Å": 0, "conduction_spin_splitting_meV": 0, "conduction_spin_splitting_coefficient_α_eV_Å": 0}, "structure": {"cell": {"a": 5.189, "c": 9.574}, "sites": [["Mg", "2c", "1/3", "2/3", 0.25], ["Pa", "2b", 0, 0, 0], ["Sb", "2d", "2/3", "1/3", 0.25], ["O", "12i", 0.0142, 0.351, 0.6343]], "relaxed_in": "r²SCAN", "starting_structure": "a calculated one from the Alexandria database"}, "ground_state": {"method": "r²SCAN", "program": "dft", "energy_above_hull_meV_per_atom": 17, "magnetic_order": "none"}, "notes_on_the_results": {"notes": ["Without the coupling, the conduction edge at Γ has three levels within 179 meV. With it, the second pair of levels there lies 140 meV higher than the first, and the third 338 meV higher. The closest fit to one threefold level has a split-off energy of 204 meV. That doesn't count as a value, since they may be unrelated f levels of Pa.", "Without the coupling, the valence edge isn't a threefold level that lies clear of the other bands, so it gets no split-off energy."]}, "run_times": {"this_property": ["r²SCAN+SOC single point with band energies (18 atoms, 48 k-points, with a search for the band edges over many further k-points): 13 s on 16 vCPUs (AMD EPYC)."]}}